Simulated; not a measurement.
{"material": "amorphous Ge₅Se₉₅", "family": "infrared chalcogenide glasses", "design": {"base": "Se", "second": "Ge", "second_percent": 5, "third": null, "third_percent": 0, "fourth": null, "fourth_percent": 0}, "nominal_atomic_percent": {"Ge": 5.0, "Se": 95.0}, "method": "One cell of this glass, which learned potentials quenched from the melt and DFT then relaxed. One cell's values scatter about the glass's. The melts were cooled under a load, which was chosen to bring six trial glasses near their measured densities. So fast a quench leaves more disorder than a real glass has, and the composition may really crystallise or unmix. VASP then calculated the cells in r²SCAN+rVV10 at one k-point, without spin. A cell counts as relaxed if no force is over 0.15 eV/Å. A learned potential proposes how the ions follow a strain or a field, and directions in which it slides are pinned. That can leave one cell's modulus a fifth too high. The moduli are Voigt's averages, an upper bound. Neighbours are counted within 0.4 Å of the sum of their covalent radii but not across four-membered rings, and their means are over the atoms. The mean bond length averages each kind of bond's median. The formation energy is from the elements' crystals and molecules, whose runs had their own cutoff and k-meshes, with no correction. The electrons' responses are plain r²SCAN's. The spectrum is of independent electrons on a finer mesh, with the empty bands raised by HSE06's shift. Tauc's line is fitted where α is 100,000 to 400,000 per cm. The index is at 1550 nm, from that spectrum alone. The index leaves out the defects' absorption, below the Tauc gap or under 0.25 eV in r²SCAN. A nearly gapless cell's index can be a fifth from the others'.", "check_against_measurements": {"summary": "Against measurements on chalcogenide films and glasses, this method's mean error, and its root-mean-square error in a change, were: density 3% low and 4% (32 cases, and 1 with no value); Young's modulus 14% low and 20% (32 cases); index 7% high and 11% (18 cases); dielectric constant κ 4% high and 24% (8 cases, and 2 with no value); Tauc gap 22% low and 29% (27 cases). Over amorphous materials of all sorts, they were 1% high and 2% for 50 bond lengths, and 1% high and 13% for 53 coordination numbers. Between like materials the Tauc gap did no better than predicting no change. There were too few cases to judge dielectric constant κ. No formation energy or thermal conductivity was compared.", "properties": {"density": {"bar": "met", "least_change_taken_as_resolved": "10%"}, "Young's modulus": {"bar": "missed, with an error in a change of 20%, against a bar of 13% and 44% for predicting no change", "least_change_taken_as_resolved": "22%"}, "refractive index": {"bar": "missed, with an error in a change of 11%, against a bar of 3.5% and 22% for predicting no change", "least_change_taken_as_resolved": "13%"}, "mean bond length": {"bar": "missed, with an error in a change of 2.7% among films, against a bar of 2% and 22% for predicting no change", "least_change_taken_as_resolved": "4%"}, "mean coordination number": {"bar": "missed, with an error in a change of 13% (15% among films), against a bar of 10% and 69% for predicting no change", "least_change_taken_as_resolved": "17%"}}, "failed": {"Tauc gap, between like materials": "an error in a change of 29%, against a bar of 9% and 24% for predicting no change"}}, "atoms_in_the_cell": {"Ge": 5, "Se": 95}, "density_g_per_cm3": 4.139, "youngs_modulus_gpa": 10.597, "mean_coordination": 2.1, "mean_bond_length_angstrom": 2.36, "formation_energy_ev_per_atom": 0.039, "bulk_modulus_gpa": 9.259, "shear_modulus_gpa": 4.047, "failures": [], "structure_from_the_learned_potential": {"cubic_cell_side_angstrom": 14.581, "positions_angstrom": {"Ge": [[14.576, 9.373, 4.15], [5.0, 3.951, 5.627], [5.543, 6.614, 3.349], [11.284, 8.819, 4.182], [2.977, 8.61, 4.664]], "Se": [[7.511, 2.099, 10.989], [11.24, 12.904, 7.888], [4.854, 3.414, 7.928], [7.846, 9.928, 10.091], [1.177, 7.362, 3.724], [14.146, 10.915, 9.089], [12.217, 0.165, 2.925], [10.7, 6.177, 7.536], [6.953, 8.019, 8.95], [7.934, 13.478, 9.348], [2.111, 2.792, 12.54], [3.53, 10.843, 11.284], [7.308, 6.295, 1.787], [9.295, 0.932, 1.462], [2.571, 2.794, 8.042], [0.815, 14.412, 14.417], [8.247, 13.787, 13.273], [14.36, 11.865, 11.221], [6.605, 11.585, 1.185], [0.148, 8.351, 11.123], [11.648, 2.692, 10.098], [13.478, 1.597, 7.047], [4.033, 8.144, 14.42], [1.668, 6.57, 10.961], [13.818, 3.861, 7.073], [6.207, 12.666, 13.738], [3.759, 5.155, 2.701], [8.138, 10.627, 4.336], [11.526, 7.118, 0.923], [6.718, 13.265, 2.845], [12.279, 5.761, 11.851], [2.324, 13.93, 6.557], [8.154, 14.285, 7.073], [10.066, 9.668, 9.505], [9.039, 8.481, 4.884], [2.015, 1.313, 3.858], [13.731, 13.652, 4.357], [2.62, 0.493, 8.557], [8.966, 2.785, 2.842], [8.29, 4.418, 11.464], [11.381, 10.771, 2.807], [11.903, 4.892, 6.063], [7.939, 8.543, 1.289], [0.603, 0.977, 12.348], [8.833, 4.813, 8.297], [7.558, 4.853, 13.541], [1.698, 8.259, 7.755], [1.188, 13.762, 3.238], [11.269, 3.628, 13.994], [10.656, 11.311, 14.019], [8.422, 3.41, 6.526], [10.434, 4.988, 1.045], [5.68, 13.542, 9.87], [12.072, 2.317, 3.749], [1.219, 10.135, 13.883], [13.61, 10.382, 2.158], [3.814, 7.995, 6.778], [11.685, 9.612, 12.971], [2.36, 2.253, 1.736], [13.587, 12.623, 7.619], [0.363, 8.162, 0.248], [9.02, 13.716, 2.944], [9.657, 12.412, 12.086], [13.475, 3.956, 11.062], [9.688, 1.454, 6.999], [10.318, 10.811, 7.427], [2.03, 6.689, 14.108], [5.908, 1.71, 12.556], [4.888, 5.455, 10.92], [13.557, 3.688, 2.376], [12.763, 7.447, 10.255], [12.285, 6.925, 3.144], [3.936, 2.294, 11.206], [3.013, 9.971, 0.836], [4.587, 11.465, 9.283], [4.152, 1.074, 0.925], [12.933, 9.215, 5.846], [4.977, 8.912, 3.414], [7.945, 8.827, 13.543], [13.455, 2.794, 0.305], [4.948, 7.704, 10.082], [4.868, 11.369, 5.961], [7.136, 11.204, 6.424], [1.844, 10.692, 4.834], [2.848, 4.549, 4.781], [6.365, 5.888, 5.477], [3.006, 13.75, 14.413], [5.779, 2.082, 4.358], [6.668, 3.192, 2.499], [5.135, 5.444, 13.195], [1.997, 12.637, 11.391], [4.383, 13.664, 5.444], [9.887, 7.875, 12.73], [1.325, 6.147, 8.614], [12.934, 0.97, 9.352]]}}, "structure_relaxed_by_dft": {"cubic_cell_side_angstrom": 14.668, "positions_angstrom": {"Ge": [[14.64, 9.375, 4.336], [5.087, 3.834, 5.649], [5.417, 6.475, 3.284], [11.367, 8.887, 4.477], [2.97, 8.509, 4.65]], "Se": [[7.417, 1.803, 11.518], [11.553, 12.859, 8.339], [5.066, 3.369, 7.983], [8.044, 9.925, 10.327], [1.031, 7.264, 4.016], [0.02, 11.062, 9.145], [12.06, 0.224, 2.934], [10.338, 6.054, 7.88], [7.0, 8.258, 8.93], [8.245, 13.899, 8.928], [2.04, 2.897, 12.437], [4.157, 11.439, 11.157], [7.232, 6.203, 1.731], [9.11, 0.901, 1.209], [2.784, 2.776, 8.122], [0.659, 14.56, 14.313], [7.77, 13.485, 13.156], [0.354, 12.086, 11.22], [6.521, 11.453, 1.429], [14.59, 8.234, 11.265], [11.63, 2.48, 10.059], [13.855, 1.989, 7.071], [4.301, 8.765, 13.971], [1.793, 6.714, 11.121], [13.802, 4.239, 7.505], [6.016, 12.051, 13.857], [3.545, 5.028, 2.843], [8.239, 10.628, 4.413], [11.655, 7.268, 1.277], [6.52, 13.413, 2.713], [12.026, 5.745, 11.64], [2.386, 13.923, 6.658], [8.569, 14.256, 6.579], [10.24, 9.566, 9.655], [9.096, 8.538, 5.129], [1.752, 1.229, 4.037], [13.434, 13.773, 4.479], [2.777, 0.474, 8.634], [8.758, 2.81, 2.504], [8.252, 4.131, 11.421], [11.428, 10.753, 3.007], [11.853, 5.16, 6.42], [7.965, 8.448, 1.42], [0.654, 0.995, 12.2], [8.572, 4.348, 8.104], [7.826, 4.95, 13.474], [2.028, 8.402, 7.94], [0.847, 13.771, 3.449], [11.136, 4.013, 14.193], [10.566, 11.469, 14.219], [8.735, 3.252, 6.088], [10.417, 5.224, 1.316], [5.927, 14.083, 9.132], [11.912, 2.414, 3.669], [1.024, 9.993, 13.78], [13.656, 10.285, 2.318], [3.996, 8.016, 6.736], [11.799, 9.774, 13.403], [1.863, 2.231, 1.922], [13.814, 12.657, 7.68], [0.9, 8.178, 0.62], [8.823, 13.892, 2.827], [9.514, 12.309, 12.189], [13.16, 3.73, 11.455], [10.086, 1.355, 6.53], [10.455, 10.873, 7.692], [2.74, 6.947, 14.526], [5.8, 1.835, 13.135], [5.045, 5.608, 11.009], [13.508, 3.675, 2.384], [12.941, 7.186, 10.002], [12.33, 6.937, 3.507], [4.048, 2.278, 11.477], [3.114, 10.563, 0.127], [4.949, 11.918, 8.979], [3.778, 1.295, 1.016], [13.059, 9.358, 6.098], [4.825, 8.75, 3.182], [8.112, 8.806, 13.764], [13.286, 3.002, 0.216], [5.069, 7.844, 10.133], [4.94, 11.377, 5.776], [7.187, 11.321, 6.447], [1.933, 10.648, 4.781], [2.877, 4.445, 5.034], [6.45, 5.753, 5.33], [2.838, 13.943, 14.653], [5.668, 1.975, 4.239], [6.425, 3.122, 2.347], [5.439, 5.703, 13.264], [2.485, 13.086, 11.263], [4.33, 13.647, 5.36], [10.127, 7.904, 13.122], [1.621, 6.265, 8.837], [13.111, 0.985, 9.199]]}}, "run_times": ["melt and quench on a learned NEP in LAMMPS, and an anneal on PET-MAD-S 1.6, 6 runs (100 atoms): 659 to 1,454 s each on 4 vCPUs (AMD EPYC, Intel Xeon).", "r²SCAN+rVV10 relaxation in VASP, 6 runs (100 atoms): 532 to 2,334 s each on 16 vCPUs (AMD EPYC, Intel Xeon).", "r²SCAN response to a field in VASP, 4 runs (100 atoms): 1,470 to 2,421 s each on 16 vCPUs (AMD EPYC, Intel Xeon).", "r²SCAN+rVV10 force constants in VASP, 4 runs (100 atoms): 501 to 752 s each on 16 vCPUs (AMD EPYC).", "r²SCAN+rVV10 elastic constants in VASP, 6 runs (100 atoms): 792 to 1,431 s each on 16 vCPUs (AMD EPYC, Intel Xeon).", "HSE06 levels in VASP, 4 runs (100 atoms): 128 to 249 s each on 16 vCPUs (AMD EPYC).", "r²SCAN optical spectrum in VASP, 4 runs (100 atoms): 661 to 989 s each on 16 vCPUs (AMD EPYC)."]}